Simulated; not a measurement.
{"formula": "CsKHfSe3", "space_group": "C2/c", "property": "spin–orbit splittings at the band edges", "method": {"name": "r²SCAN with spin–orbit coupling", "program": "dft", "known_error": "In our tests on 11 semiconductors with no atom heavier than tellurium, r²SCAN's split-off energies were typically 5% under the measured ones (in Carrier and Wei, arXiv:cond-mat/0403409), while its gaps are usually too narrow, and its spin splittings have had only one test against measurement (Sakano et al., arXiv:1205.3005)."}, "notes": ["The bands, and so the gap, were made self-consistent with spin–orbit coupling, with no atom moved.", "The crystal has an inversion, which with time reversal keeps every level twofold, so no band's spins are split.", "Coordinates of k are in the reciprocal axes of the conventional cell.", "The remaining notes are on the crystal's structure and ground state.", "The gap in r²SCAN+rVV10 is typically 20 to 30% too narrow, by our tests."], "values": {"r²SCAN_gap_without_the_coupling_eV": 2.13, "r²SCAN_gap_with_the_coupling_eV": 2.12, "valence_top_at": "Γ", "conduction_bottom_at": "near k = (0.23, 0.98, 0.29)", "valence_spin_splitting_meV": 0, "valence_spin_splitting_coefficient_α_eV_Å": 0, "conduction_spin_splitting_meV": 0, "conduction_spin_splitting_coefficient_α_eV_Å": 0}, "structure": {"cell": {"a": 7.632, "b": 15.467, "c": 7.136, "beta": 104.04}, "sites": [["Cs", "4e", 0, 0.2541, 0.25], ["K", "4e", 0, 0.5911, 0.25], ["Hf", "4e", 0, 0.9532, 0.25], ["Se", "4e", 0, 0.7927, 0.25], ["Se", "8f", 0.2215, 0.0435, 0.5063]], "relaxed_in": "r²SCAN+rVV10", "starting_structure": "a calculated one from the Alexandria database"}, "ground_state": {"method": "r²SCAN+rVV10", "program": "dft", "energy_above_hull_meV_per_atom": 24, "magnetic_order": "none"}, "notes_on_the_results": {"notes": ["Without the coupling, the valence edge at Γ has three levels within 278 meV. With it, the second pair of levels there lies 171 meV lower than the first, and the third 262 meV lower. The closest fit to one threefold level has a split-off energy of under 1 meV. That doesn't count as a value, since the fit misses one of the levels by 11 meV.", "Without the coupling, the conduction edge isn't a threefold level that lies clear of the other bands, so it gets no split-off energy."]}, "run_times": {"this_property": ["r²SCAN single point, 2 runs (12 atoms): 13 s (24 k-points) and 35 s (96 k-points) on 4 vCPUs (Intel Xeon).", "r²SCAN single point with band energies, 2 runs (12 atoms, 24 k-points): 15 s (bands at 40 k-points) and 21 s (bands at 81 k-points) on 16 vCPUs (Intel Xeon).", "r²SCAN+SOC single point with band energies (12 atoms, 24 k-points, with a search for the band edges over many further k-points): 28 s on 16 vCPUs (Intel Xeon).", "Together these used 20 vCPU-minutes."]}}